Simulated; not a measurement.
{"formula": "K4CdPd3O8", "space_group": "C2/m", "property": "relaxed structure and formation energy", "method": {"name": "r²SCAN", "program": "dft", "known_error": "On oxides and halides in our tests, it missed measured formation enthalpies by 0.07 eV per atom and volumes by 1% on average. Its competing phases and elements may have used any of our builds. Put on one zero, their energies agreed within 0.13 meV per atom in nine of ten, but about one magnetic run in fifty ended in another state."}, "notes": ["A learned potential took the relaxation's first steps, and DFT finished it. No distortion of lower symmetry was looked for, except any that an order of spins or orbitals brings, so the crystal may be unstable against one.", "The hull is built from a list of measured and predicted phases of these elements, in the same method. Most of those were relaxed by a learned potential and then loosely by DFT, which in a few left the potential's cell as it was.", "In our tests the cohesive energies of 22 transition metals missed by 0.4 eV per atom on average, and a compound carries its elements' errors in proportion.", "A label such as K1 counts that element's sites, in the structure's order.", "The formation energy is relative to bcc K, hcp Cd, fcc Pd (ferromagnetic in r²SCAN, unlike the real metal; the moments lower that metal by about 10 meV per Pd atom) and O₂ molecules.", "Our list of phases has no other structure of this formula, so none was compared.", "The gap of an oxide of Zn, Cd, In or tetravalent Sn in r²SCAN is often half the real one."], "caution": "Some of these results are doubtful; see the notes after them.", "values": {"formation_energy_eV_per_atom": -1.067, "energy_above_hull_meV_per_atom": 37, "cohesive_energy_eV_per_atom": 3.54, "band_gap_eV": 0.76, "density_g_per_cm3": 5.32, "volume_Å3_per_atom": 13.98, "magnetic_order": "none", "dimensions_of_bonding": 3, "is_polar": false, "nearest_neighbours_Å": {"Pd–O": 2.04, "Cd–O": 2.23, "K–O": 2.48}, "neighbours": {"K1": "6 O (2 at 2.48 and 4 at 2.74 Å)", "K2": "6 O (4 at 2.59 and 2 at 2.71 Å)", "K3": "6 O (2 at 2.60, 2 at 2.63 and 2 at 3.23 Å) and 2 K at 3.17 Å [KO₆ octahedron, uneven bonds, angles 75 to 105°; 2 more O at 3.72 Å]", "Cd": "6 O (4 at 2.23 and 2 at 2.58 Å)", "Pd1": "6 O (4 at 2.04 and 2 at 2.83 Å) [PdO₄ square]", "Pd2": "6 O (2 at 2.04, 2 at 2.06 and 2 at 2.07 Å) [PdO₆ octahedron, angles 78 to 102°]", "O1": "3 Pd (2 at 2.04 and 1 at 2.83 Å, the nearest two 102° apart) and 3 K (1 at 2.48 and 2 at 2.63 Å)", "O2": "2 Pd at 2.06 Å (101° apart), 1 Cd at 2.58 Å and 3 K (2 at 2.60 and 1 at 2.71 Å)", "O3": "2 Pd at 2.04 and 2.07 Å, 1 Cd at 2.23 Å and 3 K (1 at 2.59, 1 at 2.74 and 1 at 3.23 Å)"}, "shortest_distances_of_other_pairs_Å": {"Cd–Pd": 3.17, "Pd–Pd": 3.17, "K–Cd": 3.37, "K–Pd": 3.37}, "lowest_mixture_of_other_formulas": [{"formula": "K2CdPd2O6", "space_group": "C2/m", "share_of_atoms": 0.458, "formation_energy_eV_per_atom": -1.039, "structure_is_by_analogy": true}, {"formula": "K3Pd2O4", "space_group": "Cmcm", "share_of_atoms": 0.375, "formation_energy_eV_per_atom": -1.158, "structure_is_from": "the Materials Project"}, {"formula": "K2PdO3", "space_group": "P6_3/mcm", "share_of_atoms": 0.125, "formation_energy_eV_per_atom": -1.136, "structure_is_from": "Alexandria"}, {"formula": "CdO", "space_group": "Fm-3m", "share_of_atoms": 0.042, "formation_energy_eV_per_atom": -1.257, "structure_is_from": "the Materials Project"}], "energy_above_that_mixture_meV_per_atom": 37}, "structure": {"cell": {"a": 12.216, "b": 6.338, "c": 6.737, "beta": 120.95}, "sites": [["K", "2a", 0, 0, 0], ["K", "2b", 0, 0.5, 0], ["K", "4e", 0.25, 0.25, 0], ["Cd", "2c", 0, 0, 0.5], ["Pd", "2d", 0, 0.5, 0.5], ["Pd", "4f", 0.25, 0.25, 0.5], ["O", "4i", 0.2313, 0, 0.2936], ["O", "4i", 0.2454, 0, 0.6907], ["O", "8j", 0.0548, 0.2709, 0.357]], "relaxed_in": "r²SCAN", "before_relaxation": {"source": "a calculated one from the Alexandria database", "space_group": "C2/m", "cell": {"a": 12.482, "b": 6.46, "c": 6.8, "beta": 120.97}, "sites": [["K", "2a", 0, 0, 0], ["K", "2b", 0, 0.5, 0], ["K", "4e", 0.25, 0.25, 0], ["Cd", "2c", 0, 0, 0.5], ["Pd", "2d", 0, 0.5, 0.5], ["Pd", "4f", 0.25, 0.25, 0.5], ["O", "4i", 0.2303, 0, 0.2919], ["O", "4i", 0.2466, 0, 0.6924], ["O", "8j", 0.0551, 0.2718, 0.3593]]}}, "notes_on_the_results": {"notes": ["Through its 6 O, Cd shares edges with 6 Pd. Through its 6 O, each Pd shares edges with 2 Cd and 4 Pd. That count leaves out K.", "No moments survive from a start with parallel spins.", "Whether the band gap is direct is left open, since the calculated cell is nearly 2 copies of a smaller one, whose bands it folds together."]}, "run_times": {"relaxation_and_ground_state": ["The learned potential PET-MAD, first guess at the structure, which DFT may not use (16 atoms): 15 s on 4 vCPUs (AMD EPYC).", "r²SCAN single point (16 atoms, 48 k-points, spin-polarised): 24 s on 4 vCPUs (Intel Xeon).", "r²SCAN single point, 2 runs (16 atoms): 16 s (180 k-points) and 20 s (6×6×6 k-mesh) on 16 vCPUs (Intel Xeon).", "r²SCAN relaxation (16 atoms, 96 k-points, 6 steps): 16 s on 16 vCPUs (Intel Xeon).", "r²SCAN single point with band energies, 3 runs (16 atoms, 120 k-points): from 12 s (bands at 32 k-points) to 15 s (bands at 186 k-points) on 16 vCPUs (Intel Xeon), summing to 41 s.", "Together these used 27 vCPU-minutes."]}}